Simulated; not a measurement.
{"formula": "TlScIn2F6", "space_group": "R-3", "property": "relaxed structure and formation energy", "method": {"name": "r²SCAN", "program": "our DFT code", "known_error": "On oxides and halides in our tests, it missed measured formation enthalpies by 0.07 eV per atom and volumes by 1% on average. Its competing phases and elements may have used any of our builds. Put on one zero, their energies agreed within 0.13 meV per atom in nine of ten, but about one magnetic run in fifty ended in another state."}, "notes": ["A learned potential took the relaxation's first steps, and DFT finished it. No distortion of lower symmetry was looked for, except any that an order of spins or orbitals brings, so the crystal may be unstable against one.", "The values with spin–orbit coupling rest on a further run, with no atom moved. All the others leave it out. In our tests on six compounds, our DFT code and VASP differed by 0.01 eV per atom on average in the coupling's effect on the formation energy.", "The hull is built from a list of measured and predicted phases of these elements, in the same method. Most of those were relaxed by a learned potential and then loosely by DFT, which in a few left the potential's cell as it was.", "In our tests the cohesive energies of 22 transition metals missed by 0.4 eV per atom on average, and a compound carries its elements' errors in proportion.", "Without spin–orbit coupling, which lowers free atoms of Tl, Pb, Bi and Po, the cohesive energy is too high.", "Our list of phases has no other structure of this formula, so none was compared.", "The gap of a halide in r²SCAN is typically 25 to 35% too narrow, by our tests.", "With spin–orbit coupling a gap in r²SCAN is usually too narrow, so it needn't be nearer the real one than the gap without."], "structure": {"cell": {"a": 6.881, "c": 13.692}, "sites": [["Tl", "3a", 0, 0, 0], ["Sc", "3b", 0, 0, 0.5], ["In", "6c", 0, 0, 0.2621], ["F", "18f", 0.0222, 0.2364, 0.5946]], "relaxed_in": "r²SCAN", "before_relaxation": {"source": "a calculated one from the Alexandria database", "space_group": "R-3", "cell": {"a": 6.917, "c": 14.231}, "sites": [["Tl", "3a", 0, 0, 0], ["Sc", "3b", 0, 0, 0.5], ["In", "6c", 0, 0, 0.2625], ["F", "18f", 0.0225, 0.2427, 0.5891]]}}, "values": {"formation_energy_eV_per_atom": -2.79, "energy_above_hull_meV_per_atom": 76, "cohesive_energy_eV_per_atom": 4.41, "band_gap_eV": 3.13, "gap_is_direct": false, "least_direct_gap_eV": 3.46, "density_g_per_cm3": 5.26, "volume_Å3_per_atom": 18.72, "magnetic_order": "none", "formation_energy_with_spin_orbit_eV_per_atom": -2.768, "band_gap_with_spin_orbit_eV": 3.02, "least_direct_gap_with_spin_orbit_eV": 3.35, "dimensions_of_bonding": 3, "is_polar": false, "nearest_neighbours_Å": {"Sc–F": 2.02, "In–F": 2.5, "Tl–F": 2.83}, "neighbours": {"Tl": "6 F at 2.83 Å and 2 In at 3.59 Å", "Sc": "6 F at 2.02 Å [ScF₆ octahedron, angles 83 to 97°]", "In": "6 F (3 at 2.50 and 3 at 2.84 Å), 1 Sc at 3.26 Å and 1 Tl at 3.59 Å", "F": "1 Sc at 2.02 Å, 2 In at 2.50 and 2.84 Å and 1 Tl at 2.83 Å"}, "lowest_mixture_of_other_formulas": [{"formula": "TlSc2F7", "space_group": "Cmmm", "share_of_atoms": 0.5, "formation_energy_eV_per_atom": -3.82, "structure_is_from": "Alexandria"}, {"formula": "TlIn2F7", "space_group": "Cmmm", "share_of_atoms": 0.25, "formation_energy_eV_per_atom": -2.666, "structure_is_from": "Alexandria"}, {"formula": "TlInF3", "space_group": "I4/mmm", "share_of_atoms": 0.125, "formation_energy_eV_per_atom": -2.316, "structure_is_by_analogy": true}, {"formula": "In", "share_of_atoms": 0.125}], "energy_above_that_mixture_meV_per_atom": 76}, "notes_on_the_results": {"notes": ["Through its 6 F, Tl shares edges with 6 In, and corners with 6 Sc. Through its 6 F, Sc shares faces with 2 In, and corners with 6 Tl and 6 In. Through its 6 F, In shares a face with 1 Sc, edges with 3 Tl and 3 In, and corners with 3 Sc.", "The formation energy is relative to hcp Tl, hcp Sc (ferromagnetic in r²SCAN, unlike the real metal; the moments lower that metal by about 40 meV per Sc atom), tetragonal In and F₂ molecules.", "No moments survive from a start with parallel spins.", "The band gap is indirect, from a point near k = (0, 0, 0.63) to a point near k = (0.73, −0.46, 0.42). The least direct gap lies at a point near k = (0.71, −0.41, 0.42). Here k is in the reciprocal axes of the conventional cell."]}, "run_times": {"relaxation_and_ground_state": ["The learned potential PET-MAD, first guess at the structure, which DFT may not use (10 atoms): 13 s on 4 vCPUs (AMD EPYC).", "Our DFT code, r²SCAN single point, 2 runs (10 atoms): 4 s (50 k-points) and 5 s (4×4×4 k-mesh, spin-polarised) on 4 vCPUs (AMD EPYC).", "Our DFT code, r²SCAN relaxation (10 atoms, 4×4×4 k-mesh, 7 steps): 7 s on 4 vCPUs (AMD EPYC).", "Our DFT code, r²SCAN relaxation (10 atoms, 6×6×6 k-mesh, 2 steps): 4 s on 16 vCPUs (AMD EPYC).", "Our DFT code, r²SCAN single point with band energies, 3 runs (10 atoms, 4×4×4 k-mesh): from 7 s (bands at 53 k-points) to 8 s (bands at 60 k-points) on 4 vCPUs (AMD EPYC), summing to 23 s.", "Our DFT code, r²SCAN+SOC single point with band energies, 2 runs (10 atoms, 50 k-points): 4 s (bands at 13 k-points) and 5 s (with a search for the band edges over many further k-points) on 16 vCPUs (AMD EPYC).", "Together these used 6.9 vCPU-minutes."]}}